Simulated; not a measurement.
{"formula": "Ba2MgTeO6", "space_group": "Fm-3m", "property": "lattice thermal conductivity", "of": {"temperature_K": 600}, "method": {"name": "the phonons' Boltzmann equation with three-phonon, four-phonon and isotope scattering, and wave-like tunnelling between branches, on forces from r²SCAN", "program": "The DFT code, phono3py 4.13 and FourPhonon 1.3, with our own scripts for the force constants", "known_error": "In our test of r²SCAN near 300 K on 7 crystals with such strongly damped phonons, it was typically a factor of 1.4 from the measured value, and mostly too low."}, "notes": ["The crystal is taken as perfectly ordered, and any mixing of its elements on one kind of site, as in a solid solution, would usually lower the conductivity, and greatly if their masses differ widely.", "The conductivity is a mean over directions, for the perfect lattice as it is at 0 K, whether or not that survives to this temperature.", "The force constants were fitted to the forces in 52 randomly displaced supercells, with Born charges found by perturbation theory with r²SCAN.", "The strongest bonds set the cubic forces' share, which says little of a loosely held atom.", "The carriers' medians are weighted by the heat that each mode carries, and that of the free path needn't be the product of the other two. These medians follow whichever modes still carry the heat, so more scattering can raise them.", "Branches are counted from the lowest at each wavevector.", "The phonons' mesh has 729 wavevectors, and a listed mode's share of the heat is that of all its equivalent wavevectors together. The modes nearest Γ also stand for the longer waves that the mesh misses, so their shares, and those of the lowest frequencies, depend on the mesh.", "Tunnelling between branches is in the conductivity, and is left out of the shares of the heat and of the medians.", "The grains' walls are taken to scatter every phonon.", "Wavevectors q are in the reciprocal axes of the conventional cell.", "The values leave out spin–orbit coupling.", "The remaining notes are on the crystal's structure and ground state.", "The gap in r²SCAN is typically 20 to 30% too narrow, by our tests."], "caution": "Some of these results are doubtful; see the notes after them.", "values": {"conductivity_W_per_m_K": 3.7, "isotopically_pure_conductivity_W_per_m_K": 3.7, "conductivity_in_100_nm_grains_W_per_m_K": 2.8, "frequency_below_which_heat_is_carried_in_100_nm_grains_cm-1": {"50%": 77, "90%": 285}, "percent_of_heat_by_the_lowest_three_branches_in_100_nm_grains": 71, "lattice_thermal_diffusivity_mm2_per_s": 1.3, "isochoric_heat_capacity_MJ_per_m3_K": 2.88, "heat_carriers": {"median_free_path_nm": 23, "median_speed_km_per_s": 3.2, "median_lifetime_ps": 6.4, "percent_of_heat_capacity_that_carries_half_the_heat": 0.71}, "frequency_below_which_heat_is_carried_cm-1": {"50%": 68, "90%": 204}, "percent_of_heat_by_frequency_cm-1": {"0 to 50": 37, "50 to 100": 37, "100 to 150": 9, "150 to 200": 6, "200 to 250": 2, "250 to 300": 1, "300 to 350": 1, "350 to 400": 1, "400 to 450": 1, "over 450": 4}, "percent_of_heat_by_branch": {"1": 22, "2": 24, "3": 32, "4": 1, "5": 1, "6": 4, "7 to 30": 16}, "modes_that_carry_the_most_heat": [{"branch": 3, "at": "q = (1/9, 1/9, 1/9)", "equivalent_wavevectors": 8, "frequency_cm-1": 49, "speed_km_per_s": 6.0, "lifetime_ps": 19, "percent_of_heat": 12.6}, {"branch": 3, "at": "q = (2/9, 0, 0)", "equivalent_wavevectors": 6, "frequency_cm-1": 50, "speed_km_per_s": 5.3, "lifetime_ps": 13, "percent_of_heat": 4.7}, {"branch": 3, "at": "q = (1/3, 1/9, 1/9)", "equivalent_wavevectors": 24, "frequency_cm-1": 85, "speed_km_per_s": 4.9, "lifetime_ps": 4.7, "percent_of_heat": 4.4}, {"branch": 2, "at": "q = (2/9, 2/9, 0)", "equivalent_wavevectors": 12, "frequency_cm-1": 49, "speed_km_per_s": 3.5, "lifetime_ps": 16, "percent_of_heat": 4.0}, {"branch": 3, "at": "q = (2/9, 2/9, 0)", "equivalent_wavevectors": 12, "frequency_cm-1": 76, "speed_km_per_s": 5.2, "lifetime_ps": 6.9, "percent_of_heat": 3.9}, {"branch": 2, "at": "q = (1/3, 1/9, 1/9)", "equivalent_wavevectors": 24, "frequency_cm-1": 54, "speed_km_per_s": 3.3, "lifetime_ps": 9.3, "percent_of_heat": 3.8}, {"branch": 1, "at": "q = (2/9, 0, 0)", "equivalent_wavevectors": 6, "frequency_cm-1": 35, "speed_km_per_s": 3.7, "lifetime_ps": 22, "percent_of_heat": 3.7}, {"branch": 2, "at": "q = (2/9, 0, 0)", "equivalent_wavevectors": 6, "frequency_cm-1": 35, "speed_km_per_s": 3.7, "lifetime_ps": 22, "percent_of_heat": 3.7}], "heat_capacity_weighted_anharmonic_linewidth_percent_of_frequency": 4.1, "cubic_forces_at_classical_thermal_displacements_percent_of_harmonic": 21, "four_phonon_percent_of_heat_carrying_phonons_scattering": 11, "tunnelling_percent_of_conductivity": 9}, "structure": {"cell": {"a": 8.138}, "sites": [["Ba", "8c", 0.25, 0.25, 0.25], ["Mg", "4a", 0, 0, 0], ["Te", "4b", 0.5, 0.5, 0.5], ["O", "24e", 0.2617, 0, 0]], "relaxed_in": "r²SCAN", "starting_structure": "a calculated one from the Materials Cloud three-dimensional crystals database, as copied in the data set Massive Atomic Diversity"}, "ground_state": {"method": "r²SCAN", "program": "dft", "energy_above_hull_meV_per_atom": 0, "magnetic_order": "none"}, "notes_on_the_results": {"notes": ["The conductivity would be 13% higher without four-phonon scattering, and 1% lower in the relaxation-time approximation.", "Our own correction for the longest sound waves, which phono3py's mesh samples poorly, gives 14% of the conductivity.", "Tunnelling isn't calculated again for the mean values without four-phonon scattering, with one isotope of each element and in grains, but is held at 0.32 W/(m K).", "By the fitted force constants, the lowest optical mode at Γ is 127 cm⁻¹, with 100% of its kinetic energy on Ba; and the lowest mode of the waves that double the cell, at L, is 88 cm⁻¹, moving the atoms mostly across the wavevector, with 66% of its kinetic energy on Ba, 22% on Te and 12% on O.", "At 600 K its phonons are strongly damped. Heat then also shifts their frequencies, which is left out, and can change the value by a third or more.", "A separate calculation of its harmonic spectrum, by frozen waves, found no imaginary mode at its own wavevectors."]}, "run_times": {"this_property": ["Drawing of randomly displaced supercells: 1 s on 4 vCPUs (Intel Xeon).", "r²SCAN single point, 40 runs: from 13 s (30 atoms, 12 k-points) to 47 s (40 atoms, 12 k-points) on 4 vCPUs (AMD EPYC), summing to 16 min.", "r²SCAN single point, 16 runs (50 atoms): from 8 s (9 k-points) to 12 s (12 k-points) on 16 vCPUs (AMD EPYC), summing to 2.5 min.", "r²SCAN DFPT permittivity and Born charges with their ground state (10 atoms, 5×5×5 k-mesh, further k-points of its own for the field's response): 10 s on 4 vCPUs (Intel Xeon 6975P-C).", "phono3py and FourPhonon, phonon Boltzmann transport with three-phonon scattering and randomly sampled four-phonon processes, after a fit of force constants to given forces (10 atoms, 729 three-phonon q-points): 57 s on 16 vCPUs (AMD EPYC).", "Together these used 2.0 vCPU-hours."]}}